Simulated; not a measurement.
{"material": "amorphous Nb₀.₈Hf₀.₂O₂.₀₆N₀.₂₃ on GaN", "family": "amorphous insulators on GaN and silicon carbide", "design": {"channel": "GaN", "host": "Nb", "guest": "Hf", "share": 0.2, "nitrogen": 0.1}, "what": "one cell of amorphous Nb₀.₈Hf₀.₂O₂.₀₆N₀.₂₃", "formula": "Hf6Nb24N6O63", "method": "Quenched from the melt with the learned potential PET-MAD, which also gave the vibrations, and relaxed with its cell in r²SCAN (our DFT code). The gap with vibrations is from one snapshot, so its difference from the gap at rest is noisy. A gap is at Γ. It passes over one filled level for every 20 anions, and up to as many empty ones that are spread over fewer than ten atoms. The optical permittivity is from r²SCAN in VASP.", "check_against_measurements": {"summary": "Barriers for holes were compared with 18 photoemission values from three groups, mostly of simple oxides on GaN. A change of insulator within one group's values was 0.63 eV off, against 1.03 eV for predicting no change, but among the metal oxides alone it was hardly better than predicting no change. Barriers for electrons failed the same check (1.6 eV off, no better than no change), and oxynitrides, the interface's own dipole and the other properties are unchecked.", "properties": {"barrier for holes": {"bar": "missed, with an error in a change of 0.63 eV, where 0.5 was allowed and predicting no change gives 1.03", "least_change_taken_as_resolved": "0.65 eV"}}, "failed": {"barrier for electrons": "an error in a change of 1.63 eV, against a bar of 0.50 and 1.60 for predicting no change"}}, "known_limit": "Against 12 measured cases on GaN and SiC, ten of this method's conduction edges were within about 0.8 eV, as often high as low. MgO's was about 3 eV too low, and that of an oxide of Al and Ti 1.5 eV too high. So a change in the barrier for electrons between insulators was no better than predicting none.", "caveats": ["By our own rule, a cell is partly crystallised if its cations' strongest Bragg peak is over half a perfect crystal's. Glassy ones have 0.15 to 0.4 of it, and some lie between.", "The hybrid's gaps of these glasses can miss those of real films by about 2 eV either way. Silica's is 9.9 eV against a measured 8.9 (Afanas'ev and Stesmans, 2000), and MgO's barriers on GaN are 2.3 eV for holes and 0.1 for electrons, against a measured 1.2 and 2.8 (Supardan and colleagues, 2019)."], "quench_ps": 13.8, "partly_crystallised": false, "gap_ev": {"r2scan": 2.94, "hse06": 3.806, "dielectric_dependent_pbe0": 4.42, "dielectric_dependent_pbe0_with_vibrations": 4.329}, "cations": {"Hf": {"anions_around": 6.0, "median_bond_angstrom": 2.102}, "Nb": {"anions_around": 5.417, "median_bond_angstrom": 1.961}}, "largest_force_left_ev_angstrom": 0.053, "structure_from_learned_potential": {"lattice_angstrom": [[11.672, 0.0, 0.0], [0.0, 11.672, 0.0], [0.0, 0.0, 11.672]], "sites_fractional": [["O", 0.033, 0.2487, 0.7894], ["O", 0.4271, 0.3085, 0.5489], ["O", 0.658, 0.2996, 0.6702], ["Hf", 0.3099, 0.7681, 0.8423], ["Hf", 0.9001, 0.3355, 0.4581], ["O", 0.2691, 0.0293, 0.4964], ["Nb", 0.8281, 0.7022, 0.5113], ["Nb", 0.6569, 0.9352, 0.4256], ["O", 0.524, 0.873, 0.3357], ["O", 0.6959, 0.9848, 0.5811], ["Nb", 0.2172, 0.0196, 0.001], ["N", 0.2687, 0.1077, 0.8512], ["O", 0.1372, 0.0758, 0.1464], ["Nb", 0.434, 0.0487, 0.8439], ["O", 0.1223, 0.6832, 0.6028], ["O", 0.3272, 0.1292, 0.0855], ["O", 0.9698, 0.7769, 0.8876], ["O", 0.1061, 0.5523, 0.1486], ["O", 0.5858, 0.9572, 0.8641], ["O", 0.909, 0.4031, 0.6414], ["Nb", 0.4733, 0.2447, 0.0866], ["Nb", 0.3768, 0.9376, 0.3691], ["O", 0.0977, 0.31, 0.1491], ["O", 0.4342, 0.6377, 0.8894], ["O", 0.0015, 0.5792, 0.7667], ["O", 0.4659, 0.1146, 0.7016], ["N", 0.0664, 0.0335, 0.9072], ["O", 0.185, 0.6005, 0.3731], ["Nb", 0.0454, 0.603, 0.31], ["O", 0.5431, 0.3927, 0.0132], ["Nb", 0.12, 0.1149, 0.7757], ["O", 0.483, 0.9621, 0.5305], ["Hf", 0.407, 0.1316, 0.5376], ["O", 0.0449, 0.2486, 0.4845], ["Hf", 0.2636, 0.6478, 0.5185], ["Nb", 0.22, 0.218, 0.197], ["Nb", 0.6875, 0.058, 0.9246], ["O", 0.3184, 0.4519, 0.9833], ["O", 0.0482, 0.4383, 0.9411], ["Nb", 0.1204, 0.1058, 0.4781], ["O", 0.8259, 0.2753, 0.3138], ["O", 0.4013, 0.4072, 0.7649], ["Nb", 0.0328, 0.7329, 0.7283], ["Nb", 0.2922, 0.366, 0.6486], ["Nb", 0.5655, 0.5897, 0.4746], ["Nb", 0.7165, 0.3881, 0.9584], ["O", 0.7469, 0.4067, 0.5103], ["O", 0.3242, 0.8162, 0.49], ["O", 0.9131, 0.7851, 0.6362], ["O", 0.7838, 0.8368, 0.4261], ["O", 0.8742, 0.185, 0.129], ["O", 0.3509, 0.3149, 0.1797], ["N", 0.5109, 0.1442, 0.9503], ["O", 0.7724, 0.5992, 0.6412], ["O", 0.5909, 0.1759, 0.4997], ["O", 0.5745, 0.4895, 0.6079], ["Nb", 0.7172, 0.1371, 0.6259], ["Hf", 0.0845, 0.916, 0.2233], ["O", 0.972, 0.4387, 0.3197], ["O", 0.4148, 0.8864, 0.7503], ["Nb", 0.0062, 0.4154, 0.7769], ["O", 0.26, 0.9069, 0.2672], ["N", 0.9422, 0.6302, 0.4394], ["O", 0.6265, 0.479, 0.8357], ["O", 0.937, 0.9184, 0.1293], ["O", 0.8279, 0.417, 0.8345], ["O", 0.0405, 0.7535, 0.2597], ["O", 0.6945, 0.0377, 0.0873], ["O", 0.4232, 0.6334, 0.4322], ["O", 0.8253, 0.9656, 0.9206], ["O", 0.5545, 0.4411, 0.3916], ["O", 0.6995, 0.6373, 0.41], ["O", 0.8386, 0.1892, 0.5471], ["O", 0.1379, 0.8814, 0.0508], ["O", 0.0777, 0.0508, 0.6326], ["O", 0.5782, 0.7395, 0.5782], ["O", 0.1652, 0.8221, 0.7763], ["Nb", 0.4582, 0.4847, 0.8918], ["Nb", 0.9659, 0.9102, 0.9728], ["O", 0.8123, 0.4265, 0.0806], ["O", 0.3492, 0.6939, 0.6755], ["O", 0.7516, 0.1158, 0.778], ["N", 0.5894, 0.2234, 0.1867], ["Nb", 0.5865, 0.3396, 0.5097], ["O", 0.7183, 0.2377, 0.9533], ["Nb", 0.1689, 0.5192, 0.0082], ["Nb", 0.7414, 0.4523, 0.6855], ["O", 0.2479, 0.2115, 0.6195], ["Hf", 0.9271, 0.3367, 0.1796], ["N", 0.7179, 0.0448, 0.3355], ["O", 0.2747, 0.4763, 0.543], ["O", 0.2092, 0.1923, 0.3497], ["O", 0.2022, 0.652, 0.9328], ["Nb", 0.4448, 0.8184, 0.6079], ["O", 0.053, 0.0098, 0.3734], ["O", 0.1633, 0.4168, 0.7344], ["O", 0.4204, 0.0893, 0.3601], ["Nb", 0.7331, 0.1414, 0.2066], ["O", 0.3393, 0.9152, 0.9468]]}, "structure_after_r2scan": {"lattice_angstrom": [[11.499, -0.174, 0.077], [-0.174, 11.886, -0.107], [0.077, -0.107, 11.537]], "sites_fractional": [["O", 0.0361, 0.2522, 0.7922], ["O", 0.4241, 0.3039, 0.5422], ["O", 0.6468, 0.3052, 0.6645], ["Hf", 0.3145, 0.768, 0.8422], ["Hf", 0.9018, 0.3351, 0.4618], ["O", 0.267, 0.0229, 0.4994], ["Nb", 0.8273, 0.709, 0.5157], ["Nb", 0.6593, 0.9302, 0.4215], ["O", 0.5234, 0.867, 0.3307], ["O", 0.6933, 0.9911, 0.5759], ["Nb", 0.2198, 0.02, 0.0002], ["N", 0.274, 0.1062, 0.8482], ["O", 0.1403, 0.0715, 0.1535], ["Nb", 0.4391, 0.0503, 0.8374], ["O", 0.1215, 0.6643, 0.6154], ["O", 0.328, 0.133, 0.0837], ["O", 0.9628, 0.7799, 0.8935], ["O", 0.0936, 0.5434, 0.1498], ["O", 0.5855, 0.9594, 0.8657], ["O", 0.9091, 0.4068, 0.6359], ["Nb", 0.4784, 0.2483, 0.0873], ["Nb", 0.3745, 0.9288, 0.3659], ["O", 0.1041, 0.3042, 0.1609], ["O", 0.4393, 0.6373, 0.8888], ["O", 0.9942, 0.5749, 0.7847], ["O", 0.4817, 0.1134, 0.6917], ["N", 0.0672, 0.0377, 0.9108], ["O", 0.1856, 0.6141, 0.3679], ["Nb", 0.0411, 0.6067, 0.3099], ["O", 0.5459, 0.3946, 0.0139], ["Nb", 0.1205, 0.1194, 0.7786], ["O", 0.4827, 0.9595, 0.5242], ["Hf", 0.4064, 0.1283, 0.5308], ["O", 0.039, 0.2394, 0.4838], ["Hf", 0.2615, 0.6419, 0.5201], ["Nb", 0.2238, 0.2131, 0.2058], ["Nb", 0.6897, 0.0623, 0.9264], ["O", 0.3244, 0.4575, 0.9943], ["O", 0.0614, 0.4302, 0.9388], ["Nb", 0.1183, 0.1021, 0.4823], ["O", 0.8245, 0.2759, 0.3142], ["O", 0.3903, 0.4113, 0.7664], ["Nb", 0.0306, 0.7242, 0.739], ["Nb", 0.2926, 0.3665, 0.639], ["Nb", 0.5675, 0.5882, 0.4731], ["Nb", 0.7194, 0.3891, 0.9632], ["O", 0.7451, 0.4106, 0.5051], ["O", 0.3189, 0.8112, 0.4899], ["O", 0.9167, 0.7816, 0.6449], ["O", 0.7898, 0.8381, 0.4269], ["O", 0.879, 0.1891, 0.128], ["O", 0.3573, 0.3104, 0.1882], ["N", 0.5133, 0.1467, 0.9465], ["O", 0.7694, 0.5977, 0.642], ["O", 0.5877, 0.1811, 0.486], ["O", 0.5687, 0.4892, 0.6049], ["Nb", 0.7011, 0.1412, 0.6268], ["Hf", 0.0786, 0.9123, 0.2245], ["O", 0.9726, 0.4402, 0.3283], ["O", 0.4159, 0.8875, 0.7442], ["Nb", 0.0044, 0.4135, 0.7753], ["O", 0.256, 0.8964, 0.2636], ["N", 0.943, 0.6372, 0.4442], ["O", 0.6282, 0.4802, 0.8362], ["O", 0.9287, 0.923, 0.1333], ["O", 0.8258, 0.4105, 0.8307], ["O", 0.0327, 0.7502, 0.2512], ["O", 0.6931, 0.0423, 0.0891], ["O", 0.4275, 0.6397, 0.4347], ["O", 0.8273, 0.9741, 0.917], ["O", 0.551, 0.4431, 0.3854], ["O", 0.7039, 0.636, 0.4075], ["O", 0.8245, 0.1968, 0.5485], ["O", 0.1326, 0.8841, 0.0488], ["O", 0.0735, 0.0503, 0.638], ["O", 0.5864, 0.7455, 0.5737], ["O", 0.1671, 0.8145, 0.7812], ["Nb", 0.4603, 0.4881, 0.8917], ["Nb", 0.9626, 0.9145, 0.9756], ["O", 0.8209, 0.4277, 0.0828], ["O", 0.3528, 0.6935, 0.6761], ["O", 0.745, 0.1269, 0.7782], ["N", 0.5926, 0.2259, 0.1895], ["Nb", 0.5857, 0.3412, 0.499], ["O", 0.722, 0.2418, 0.9624], ["Nb", 0.1728, 0.5194, 0.012], ["Nb", 0.737, 0.4531, 0.6839], ["O", 0.2435, 0.2112, 0.6214], ["Hf", 0.9325, 0.3397, 0.1822], ["N", 0.7205, 0.0413, 0.333], ["O", 0.2848, 0.4735, 0.5299], ["O", 0.2176, 0.1892, 0.362], ["O", 0.2063, 0.6499, 0.9353], ["Nb", 0.4474, 0.8169, 0.6014], ["O", 0.0497, 0.0049, 0.377], ["O", 0.1535, 0.4228, 0.7087], ["O", 0.419, 0.0784, 0.3532], ["Nb", 0.7368, 0.145, 0.2104], ["O", 0.3413, 0.9185, 0.9459]]}, "run_times": ["r²SCAN and HSE06 on the channel's crystal in our DFT code (4 atoms): 11 s on 16 vCPUs (Intel Xeon).", "melt, quench and vibrations of the glass with PET-MAD, 6 runs (99 atoms): 2,273 to 2,550 s each on 4 vCPUs (AMD EPYC).", "r²SCAN relaxation of the glass in our DFT code, 6 runs (99 atoms): 196 to 606 s each on 16 vCPUs (AMD EPYC, Intel Xeon).", "levels of the glass in our DFT code, once with HSE06 and twice with dielectric-dependent PBE0, 6 runs (99 atoms): 346 to 867 s each on 16 vCPUs (AMD EPYC, Intel Xeon).", "melt and quench of the insulator on the channel with PET-MAD, 10 runs (275 atoms): 604 to 2,128 s each on 16 vCPUs (AMD EPYC, Intel Xeon).", "r²SCAN relaxation of the stack in our DFT code, 10 runs (365 atoms): 422 to 1,528 s each on 16 vCPUs (AMD EPYC, Intel Xeon)."]}